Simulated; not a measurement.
{"formula": "CuFeCrO4", "space_group": "P4_122", "property": "a calculation that gave no result", "of": {"calculation": "magnetocrystalline anisotropy", "settings": {"functional": "r2SCAN", "self-consistent": false}}, "method": {"name": "magnetocrystalline anisotropy, for the crystal as relaxed in r²SCAN+U (U = 3 eV on Cu, 2.5 eV on Fe and 1 eV on Cr)", "program": "dft"}, "notes": ["The remaining notes are on the crystal's structure and ground state.", "In our tests on ten oxides and oxychlorides of divalent Cu, the gap in r²SCAN with a U missed measured ones by 0.4 eV on average, and was from 1.0 too narrow to 0.4 too wide.", "r²SCAN+U can choose the wrong magnetic order, or give one to a crystal that really has none.", "Where Cu is beyond divalent, the gap and the moments can be false: r²SCAN with a U gave both to LaCuO₃, whose films are paramagnetic metals (Wang et al., arXiv:2504.07369, 2025)."], "structure": {"cell": {"a": 5.807, "c": 8.614}, "sites": [["Cu", "4a", 0, 0.2459, 0], ["Fe", "4c", 0.2521, 0.2521, 0.375], ["Cr", "4b", 0.5, 0.2462, 0], ["O", "8d", 0.0202, 0.2551, 0.7396], ["O", "8d", 0.2551, 0.4854, 0.9857]], "relaxed_in": "r²SCAN+U (U = 3 eV on Cu, 2.5 eV on Fe and 1 eV on Cr)", "starting_structure": "a calculated one from the Open Quantum Materials Database"}, "ground_state": {"method": "r²SCAN+U", "program": "dft", "energy_above_hull_meV_per_atom": 25, "magnetic_order": "ferrimagnetic"}, "notes_on_the_results": {"notes": ["The anisotropy is not settled, since the spins' response to spin–orbit coupling comes out unstable. An unstable response may be the method's fault, or the calculated collinear order may be no minimum."]}, "run_times": {"this_calculation": ["r²SCAN single point with force-theorem magnetic anisotropy, stopped by an error, 3 runs (28 atoms, 32 k-points, spin-polarised): 44 to 97 s each on 16 vCPUs, summing to 3.8 min."]}}